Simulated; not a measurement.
{"molecule": "IrBr2", "what": "The cross section and rate for the ionisation of iridium dibromide by electrons, with its polarisability, in the gas", "formula": "Br2Ir", "about": "Each species is calculated as one molecule in vacuum, in its lowest form found. Molecules are chosen to fill series, and some have never been made.", "series": ["The ions of MBr2, in the gas", "The ions of IrX2, in the gas", "The ions of IrOₙBr2, in the gas", "The ions of IrClₙBr2, in the gas", "The ions of IrCl₂₋ₙBrₙ, in the gas", "The ions of IrBrₙ, in the gas"], "method": {"structure": "The lowest form found of the neutral, a quartet, from starts that the learned potential OrbMol-v2 proposed. It was relaxed in ωB97X-D3(BJ), in PySCF.", "cross_section": "The binary-encounter-Bethe (BEB) model of Kim and Rudd (Phys. Rev. A 50, 3954), a formula with no fitted constant, on the binding and kinetic energies of Hartree–Fock orbitals from PySCF 2.15.1. Those are in def2-TZVP. The level with the largest share (95%) of the orbital that ωB97X-D3(BJ)'s ion lacks is moved to ωB97M-V's vertical ionisation energy, as is any that lies above that, and the others keep Hartree–Fock's energies, which are often too deep. The rates depend strongly on those levels, so they're rougher than the peak. It's the total over all the ions that a collision gives, but leaves out excitation followed by autoionisation. Orbitals of like energies are listed together. Atoms beyond Ne have that basis uncontracted, and SBKJC core potentials, after Huo and Kim (Chem. Phys. Lett. 319, 576). Ionisation from those cores is left out.", "on_G₀W₀'s_levels": "The same sum, on ωB97X-D3(BJ)'s orbitals in that basis, with their binding energies from PySCF's G₀W₀ (density-fitted, by analytic continuation), and with no level moved. Each estimates a band of the photoelectron spectrum, without spin–orbit coupling, though beyond about 20 eV a real band often breaks up into satellites. Levels that DFT puts deeper than 40 eV only keep DFT's energies, and are marked so. A level's make-up is Löwdin's, in the free atoms' orbitals. Each spin has levels of its own, which only roughly stand for the ion's multiplets.", "dipole_and_polarisability": "ωB97M-V without its VV10 term, in PySCF, with all electrons in x2c-TZVPPall and diffuse functions. The polarisability is the electronic part alone, from the dipole in small static fields."}, "checks_against_measurements": ["On 1 measured peak cross section of a transition metal's compound, BEB on Hartree–Fock's levels is off by 0.30 Å² (2.0%), but that is too few to judge. BEB on G₀W₀'s levels is off by 9.7%.", "The rates, and the cross sections away from the peak, aren't checked.", "On 23 measured first photoelectron bands of transition metals' compounds (mostly closed shells), G₀W₀ is off by a mean of 0.25 eV (2.6%) and at most 0.7 eV, which passes the limit of 5% that was set beforehand. Their deeper levels aren't checked.", "On 16 measured polarisabilities (of hydrides, halides, three metallocenes and OsO4), ωB97M-V is off by a mean of 0.31 Å³ (3.6%), which passes the limit of 6% that was set beforehand, as do its trends. It had no case like this one, so this counts as unchecked."], "vertical_ionisation_energy_eV": {"ωB97M-V": 9.79, "PBE0-D3(BJ)": 9.44, "r²SCAN-D4": 9.38, "B2GP-PLYP-D3(BJ)": 9.51, "CCSD(T)": 9.65}, "Hartree–Fock_orbitals_[binding_eV,kinetic_eV,electrons]": [[10.9, 35.0, 1, "moved to the ionisation energy"], [11.1, 27.4, 2], [11.6, 17.1, 2], [12.2, 18.3, 4], [12.3, 32.3, 1], [12.5, 21.4, 2], [13.2, 59.8, 1], [15.0, 61.9, 1], [15.8, 32.0, 1], [16.0, 62.7, 1], [17.0, 39.1, 1], [17.1, 54.3, 2], [28.0, 14.4, 2], [28.6, 14.3, 2], [66.5, 61.1, 3], [72.3, 60.2, 3], [114.9, 46.3, 1], [119.1, 45.4, 1]], "BEB_cross_section_Å²": {"10 eV": 0.0132, "12 eV": 0.307, "15 eV": 2.21, "20 eV": 5.35, "30 eV": 9.22, "50 eV": 12.0, "70 eV": 12.4, "100 eV": 11.8, "200 eV": 9.18, "500 eV": 5.32, "1000 eV": 3.21}, "its_peak": {"eV": 66, "Å²": 12.4}, "BEB_rate_coefficient_for_Maxwellian_electrons_m³_per_s": {"kT = 2 eV": {"value": 3e-16, "with_the_methods'_highest_and_lowest_ionisation_energies": [3e-16, 3.2e-16]}, "kT = 3 eV": {"value": 2.7e-15, "with_the_methods'_highest_and_lowest_ionisation_energies": [2.7e-15, 2.8e-15]}, "kT = 5 eV": {"value": 1.8e-14, "with_the_methods'_highest_and_lowest_ionisation_energies": [1.8e-14, 1.9e-14]}, "kT = 10 eV": {"value": 9.3e-14, "with_the_methods'_highest_and_lowest_ionisation_energies": [9.3e-14, 9.4e-14]}}, "on_G₀W₀'s_levels": {"G₀W₀_levels_[binding_eV,kinetic_eV,electrons,make-up]": [[9.6, 36.5, 1, "47% Ir 5d, 41% Ir 6s"], [10.0, 35.5, 2, "74% Br 4p, 26% Ir 5d"], [10.4, 58.5, 1, "100% Ir 5d"], [10.8, 36.4, 1, "43% Ir 5d, 41% Ir 6s"], [11.0, 17.4, 2, "98% Br 4p"], [11.7, 17.9, 2, "99% Br 4p"], [11.7, 59.9, 1, "100% Ir 5d"], [11.9, 22.6, 4, "85% Br 4p"], [12.4, 60.8, 1, "100% Ir 5d"], [13.7, 44.2, 2, "73% Ir 5d, 26% Br 4p"], [14.3, 29.4, 1, "58% Br 4p, 30% Ir 5d"], [14.9, 32.5, 1, "52% Br 4p, 37% Ir 5d"], [24.3, 14.5, 3, "94% Br 4s"], [24.8, 14.5, 1, "85% Br 4s"], [60.5, 61.2, 3, "100% Ir 5p", "DFT's"], [62.8, 60.8, 3, "100% Ir 5p", "DFT's"], [105.0, 46.9, 2, "99% Ir 5s", "DFT's"]], "BEB_cross_section_Å²": {"10 eV": 0.0226, "12 eV": 0.754, "15 eV": 3.25, "20 eV": 6.95, "30 eV": 11.3, "50 eV": 14.2, "70 eV": 14.5, "100 eV": 13.7, "200 eV": 10.6, "500 eV": 6.07, "1000 eV": 3.65}, "its_peak": {"eV": 64, "Å²": 14.5}, "BEB_rate_coefficient_for_Maxwellian_electrons_m³_per_s": {"kT = 2 eV": 4.8e-16, "kT = 3 eV": 4e-15, "kT = 5 eV": 2.5e-14, "kT = 10 eV": 1.2e-13}, "agreement": "Its first level, at 9.65 eV, is 1% below ωB97M-V's vertical ionisation energy. Its peak is 17% above that on Hartree–Fock's levels, and its rate at kT = 3 eV is 45% above theirs."}, "in_ωB97M-V": {"dipole_moment_D": 0.0, "mean_polarisability_Å³": 13.0}, "atoms_in_ωB97X-D3(BJ)_Å": "Ir 0.000 0.000 0.000; Br -1.173 -1.935 -0.497; Br 1.173 1.935 0.497", "run_times": ["ωB97X-D3(BJ) relaxations of a neutral species, with its vibrations, and its single points in four functionals and with spin–orbit coupling, and its ions at that structure, its Hartree–Fock orbitals and its dipole in small fields, in PySCF (3 atoms): 1,055 s on 4 vCPUs (AMD EPYC).", "ωB97X-D3(BJ) single points of a neutral and its cation, with the neutral's Hartree–Fock orbitals and G0W0 levels, in PySCF (3 atoms): 52 s on 4 vCPUs (AMD EPYC)."]}